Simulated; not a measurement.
{"formula": "ScNbO4", "space_group": "P2/c", "property": "point defect", "of": {"defect": "Zr on Sc's site"}, "method": {"name": "r²SCAN supercell at one k-point, searched from several starting structures in PBEsol, relaxed in VASP, given its energies by single points in our DFT code, corrected for its size, and set against HSE06's band edges, with VASP's changes of energy in a larger supercell of 240 atoms", "program": "VASP 6.6.1 for the supercells' structures, with our DFT code for their energies, our DFT code for the band edges and the permittivity, and pydefect 0.10.1 for the correction", "known_error": "Twenty donors' levels were 0.15 eV from measured ones on average, but the seven deeper than 0.1 eV were 0.4 off and the worst 1.4; formation energies were 0.5 eV off for Schottky and Frenkel pairs, nearly all in halides, and a like calculation of neutral oxygen vacancies was 0.8 eV off; those tests had no larger supercell. All those tests but the oxygen vacancies' had VASP's energies for the supercells, and not our DFT code's. The cells weren't relaxed again in our DFT code, which would usually change the energies only slightly. A capture's relaxation and emission peak are more sensitive to that."}, "notes": ["Charges from +1 to −1 were calculated, in a supercell of 96 atoms whose images lie 11.2 Å apart. There, at one mean-value k-point, away from Γ, VASP relaxed 14 defect structures with PBEsol, and then, with r²SCAN, the best at each charge that the defect held. A relaxation stops, often at its first step in the second functional, once it is predicted to gain under 4 meV more in the first or 8 meV in the second, and that gain is counted. One that runs out of steps may have up to 50 meV left. The size correction (after Kumagai and Oba) uses a static permittivity of 19 to 32 by axis.", "Only the nearest neighbours are listed, so longer bonds may be left out. In such a compound of Nb, HSE06's gap may be too wide as well as too narrow, and the levels' depths err with it. The edges' error also passes into the formation energies of charged states, and of those with a shallow or localised carrier.", "The remaining notes are on the crystal's structure and ground state.", "In a wide-gap oxide of Ti, V, Nb, Ta, Mo or W, the gap in r²SCAN is typically 0 to 15% below the measured edge of absorption, by our tests."], "caution": "Some of these results are doubtful; see the notes after them.", "structure": {"cell": {"a": 4.821, "b": 5.689, "c": 5.093, "beta": 91.08}, "sites": [["Sc", "2e", 0, 0.1824, 0.25], ["Nb", "2f", 0.5, 0.6838, 0.25], ["O", "4g", 0.236, 0.1144, 0.5928], ["O", "4g", 0.2815, 0.3937, 0.0621]], "relaxed_in": "r²SCAN", "starting_structure": "a calculated one from the Materials Project"}, "values": {"host_band_gap_eV": 5.13, "stable_charges": [1, 0], "further_charges_may_be_stable": true, "transition_levels": [{"charges": "+1/0", "above_valence_band_eV": 4.51, "below_conduction_band_eV": 0.62, "kind": "electron localised at the defect"}], "formation_energy_with_fermi_level_at_valence_band_top_eV": {"+1": -3.87, "0": 0.65}, "formation_energy_with_fermi_level_in_mid_gap_eV": -1.3, "growth_for_these_energies": {"favours_the_defect": "most", "chemical_potentials_from_elements_at_0_K_eV": {"Zr": -4.18, "Sc": -4.74}, "in_equilibrium_with": ["solid NbO₂ from the Materials Project", "solid ZrO₂ from the Materials Project"]}, "unpaired_electrons": {"+1": 0, "0": 1}, "capture_of_a_carrier": {"charge_before": 0, "captures": "hole", "zero_phonon_line_eV": 4.51, "relaxation_energy_eV": 0.83, "mean_phonon_energy_meV": 82, "huang_rhys_factor": 10.1, "classical_barrier_to_nonradiative_capture_eV": 4.08, "emission_peak_if_radiative_eV": 3.68, "emission_width_at_300_K_eV": 0.64}}, "ground_state": {"method": "r²SCAN", "program": "our DFT code", "energy_above_hull_meV_per_atom": 0, "magnetic_order": "none"}, "notes_on_the_results": {"notes": ["Aligned by the mean electrostatic potential, HSE06's valence-band top lies 0.71 eV below r²SCAN's, and its conduction-band bottom 0.47 eV above r²SCAN's, whose gap is 3.95 eV with the supercell's settings. Unless it is said below, a deep level stays put while those edges move, so its depth changes by that edge's shift.", "The formation energies and levels are from single points in our DFT code with r²SCAN, at the same k-point, on the structures that VASP relaxed: the perfect cell's and the defect's at a charge of +1, and also as the trapped electron distorts it. The elements' energies are our DFT code's too, as the chemical potentials are. The structures, the spins, the orbitals that decide which states count, the changes in the larger supercell and the relaxation that follows a capture are VASP's. So are r²SCAN's own gap and band edges above, and the energy by which the perfect crystal traps a carrier, which therefore compares only roughly with the energies here.", "With r²SCAN, VASP also relaxed the states that are stable or nearly so in a larger supercell, of 240 atoms whose images lie 15.4 Å apart, and corrected them likewise. That changed their energies by 0.00 eV at +1 and −0.01 eV at 0 with the electron trapped. The results include those changes, while the structures, the relaxation that follows a capture and any other state's energy are the first cell's. Counting from the valence-band top, the first cell alone gave (+1/0) at 4.51 eV.", "At the level (+1/0) the electron is localised on a single Nb (one with 6 O neighbours). Its energy is taken from the orbital that it fills, in the distorted cell with that orbital empty, since r²SCAN would spread it out, and moves with the conduction-band bottom from r²SCAN to HSE06. It isn't known whether the defect can turn negative, since no starting structure put a second electron into the first one's distortion.", "At a charge of +1, it has 6 O at 2.03 to 2.20 Å, where Sc had 6 O at 2.06 to 2.20 Å. At a charge of 0 the defect has the localised electron. 74% of its orbital is on one Nb. The Nb's 6 bonds to O, of 1.89 to 2.19 Å, change by between −0.01 and +0.12 Å.", "At a charge of 0 the defect can capture a hole from the valence-band top, which frees 4.51 eV. The atoms then move, by 1.5 amu^½ Å in mass-weighted distance, and give 0.83 eV to phonons, so the emission peaks at 3.68 eV. Of that relaxation, 0.28 eV is the correction for the cell's size, mostly for the ions' polarisation beyond it. The motion and its forces are only those within the cell. By the forces that set off that motion, the phonons' mean energy is 82 meV, and so the Huang–Rhys factor is 10. That makes the band 0.61 eV wide at half its height in the cold, and 0.64 eV at 300 K. The two states' parabolas cross 4.1 eV up, which is the classical barrier to capture without light. Any error in HSE06's gap passes into these energies. Stiff modes rule the phonons' mean energy, so the Huang–Rhys factor is a lower bound. This isn't the light of a transition within Zr's own d or f shells, which wasn't calculated. The hole is taken from its band's edge, though by this method it first traps itself in this crystal, by 0.57 eV, which would lower the zero-phonon line by as much. In our tests in GaN, this method's emission peaks were 0.15 to 0.9 eV too low.", "Where Zr has a partly filled d or f shell, its levels are less sure, since r²SCAN misplaces such a shell. At a charge of −1 the extra electrons spread widely from each of the search's usual starting structures that settled in PBEsol, whose conduction band lies too low. So four distorted starting structures were relaxed again at a k-point where that band lies 0.06 eV higher. None gave a settled structure with those electrons localised in the gap. A DX centre isn't ruled out.", "By this method an electron also traps itself in the perfect crystal, by 0.40 eV, so no more than the rest of its depth binds it to the defect.", "O₂ is taken as no richer than at 1000 K and 1 bar, and all else is at 0 K. With the Fermi level less than 3.87 eV above the valence-band top its energy is below zero, so it would form until it had pushed the Fermi level back."]}, "run_times": {"this_property": ["Our DFT code, r²SCAN single point, 4 runs: from 7 s (12 atoms, 72 k-points) to 1.7 min (96 atoms, 1 k-point, charged cell) on 4 vCPUs, summing to 4.2 min.", "Our DFT code, HSE06 single point with band energies (12 atoms, 40 k-points, bands at 12 k-points): 70 s on 16 vCPUs (AMD EPYC).", "Our DFT code, r²SCAN single point with band energies, 2 runs (12 atoms, 144 k-points): 11 s (bands at 4 k-points) and 25 s (bands at 18 k-points) on 4 vCPUs.", "Our DFT code, r²SCAN DFPT Γ-point phonons, permittivity and Born charges with their ground state (12 atoms, 72 k-points, further k-points of its own for the field's response): 17 s on 16 vCPUs (AMD EPYC).", "pydefect, finite-size charge corrections, 24 runs: 2 to 4 s each on 4 vCPUs, summing to 60 s.", "Its runs, timed or not, include those on the perfect crystal, and any on an element, but not those behind its hull of competing phases."]}}